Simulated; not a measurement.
{"formula": "AgVF5", "space_group": "C2/c", "property": "dielectric response", "method": {"name": "r²SCAN+U (U = 1 eV on V) finite displacements for the vibrations and the Born charges, by forces and Berry phases, and HSE06 perturbation theory for the electronic permittivity, at 0 K, in its magnetic order", "program": "dft", "known_error": "In our tests of this method on magnetic insulators in which HSE06 gave a value, most of them with a U, the electronic permittivity was typically 5% from the measured one (12 crystals, whose mean errors reached 10%), and the static one typically 7% (15, many measured at room temperature, whose mean errors reached 21%)."}, "notes": ["Perturbation theory here doesn't take r²SCAN with spin, so the electronic permittivity is HSE06's, on the same structure.", "The indices and the reflectance, at normal incidence, hold well below the gap and above the vibrations, and the polarisability is by Clausius and Mossotti's relation. A single permittivity is a mean over directions, and the single index and the reflectance follow from the mean electronic permittivity. The principal indices are listed lowest first, and the birefringence is their spread.", "Tensors have x along a and y in the plane of a and b, and a Born tensor is that of the atom at its site's listed position, with a row for each direction of the field. An element's sites are numbered in the structure's order.", "The listed frequencies are harmonic, at Γ and transverse, with each degenerate set given once, and a negative one is imaginary. Stability away from Γ wasn't calculated.", "The remaining notes are on the crystal's structure and ground state.", "In our tests on five chlorides and bromides, the gap in r²SCAN with a U was up to 1.5 eV too narrow. We have tested no fluoride, whose gap may be several eV too narrow.", "r²SCAN+U can choose the wrong magnetic order, or give one to a crystal that really has none.", "A U can give moments to a compound with one d electron that really has none, as it does the metal SrVO₃, and VO₂, whose ions really pair."], "caution": "Some of these results are doubtful; see the notes after them.", "structure": {"cell": {"a": 8.879, "b": 6.523, "c": 7.658, "beta": 112.26}, "sites": [["Ag", "4e", 0, 0.5201, 0.25], ["V", "4a", 0, 0, 0], ["F", "4e", 0, 0.9609, 0.25], ["F", "8f", 0.0529, 0.2764, 0.5018], ["F", "8f", 0.2089, 0.0678, 0.0999]], "relaxed_in": "r²SCAN+U (U = 1 eV on V)", "starting_structure": "a calculated one from the Open Quantum Materials Database"}, "values": {"static_permittivity": null, "electronic_permittivity": 2.63, "ionic_permittivity": null, "refractive_index": 1.62, "principal_refractive_indices": [1.558, 1.629, 1.678], "birefringence": 0.12, "reflectance_below_the_gap": 0.056, "electronic_polarisability_Å3_per_formula_unit": 8.63, "static_permittivity_tensor": null, "electronic_permittivity_tensor": [[2.73, 0, 0.16], [0, 2.65, 0], [0.16, 0, 2.51]], "born_charges_e": [{"site": "Ag", "mean": 1.33, "tensor": [[1.15, 0, -0.05], [0, 1.43, 0], [-0.06, 0, 1.39]]}, {"site": "V", "mean": 4.75, "tensor": [[4.89, 0.13, 0.29], [-0.06, 4.72, -0.04], [0.23, -0.1, 4.64]]}, {"site": "F1", "mean": -1.33, "tensor": [[-0.79, 0, 0.88], [0, -0.6, 0], [0.91, 0, -2.61]]}, {"site": "F2", "mean": -1.2, "tensor": [[-0.65, -0.29, 0.1], [-0.2, -2.14, -0.03], [0.09, 0.05, -0.81]]}, {"site": "F3", "mean": -1.17, "tensor": [[-1.97, -0.24, -0.66], [-0.23, -0.63, -0.1], [-0.63, -0.09, -0.9]]}], "infrared_active_frequencies_cm-1": [43, 91, 95, 110, 112, 126, 130, 181, 183, 230, 249, 252, 275, 289, 297, 436, 480, 532, 546, 660, 668], "permittivity_that_each_adds": null, "other_optical_frequencies_cm-1": [-30, 44, 47, 83, 84, 117, 129, 185, 187, 257, 261, 269, 285, 487, 492, 538, 615, 646], "highest_polar_longitudinal_frequency_cm-1": 780}, "ground_state": {"method": "r²SCAN+U", "program": "dft", "energy_above_hull_meV_per_atom": 0, "magnetic_order": "antiferromagnetic", "kind_of_order_is_decided_in_this_method": false}, "notes_on_the_results": {"notes": ["The static permittivity is too unsure to count as a result. A vibration at Γ is imaginary, at 30i cm⁻¹, so in r²SCAN+U the crystal would distort, unless zero-point motion or heat holds it. The ions' response holds only at a minimum. Moving the atoms along the vibration at 30i cm⁻¹ would lower the space group to P-1. As calculated, the static permittivity would be 7.85 along b, and from 5.66 to 33.0 in the plane of a and c, with a mean of 15.5.", "The lowest optical vibration's kinetic energy is 97% F, and the highest one's 57% F and 43% V.", "By site, the lowest vibration's kinetic energy is 55% F3, 31% F1 and 11% F2.", "Where the gap without exact exchange is narrow or closed, as it is here, HSE06's electronic permittivity can be far off.", "The structure's symmetry forbids piezoelectricity.", "For comparison, the crystal was relaxed again and calculated wholly in PBEsol, with a U of 2.4 eV on V. Its volume there is 5.1% larger. Its gap on the k-mesh is then 0.72 eV. That gives a mean electronic permittivity of 3.11 and no firm static one, with the lowest vibration at 39i cm⁻¹. That relaxation, and any run in PBEsol with phonons or Berry phases, count in this record's times, but not in its values.", "The remaining notes are on the crystal's structure and ground state.", "The magnetic order is undecided, since the lowest states are too close to rank with confidence.", "The gap depends on the order: in r²SCAN+U and on the same k-points, another state, with a net moment of 1.0 μB per formula unit, has a gap that is 0.19 eV narrower."]}, "run_times": {"this_property": ["r²SCAN+U finite-difference Γ-point phonons with their ground state, 2 runs (14 atoms, spin-polarised): 11 min (128 k-points) and 39 min (432 k-points) on 16 vCPUs (AMD EPYC).", "r²SCAN+U single point with Berry-phase polarisation, 22 runs (14 atoms, 245 k-points, spin-polarised): 19 to 61 s each on 16 vCPUs (AMD EPYC), summing to 14 min.", "HSE06 single point (14 atoms, 45 k-points, spin-polarised): 6.1 min on 16 vCPUs (AMD EPYC).", "HSE06 DFPT permittivity and Born charges with their ground state (14 atoms, 45 k-points, further k-points of its own for the field's response, spin-polarised): 7.2 min on 32 vCPUs (AMD EPYC).", "PBEsol+U single point, 4 runs (14 atoms, spin-polarised): from 10 s (30 k-points, light settings) to 16 s (48 k-points) on 4 vCPUs (AMD EPYC), summing to 50 s.", "PBEsol+U single point, 2 runs (14 atoms, spin-polarised): 21 s (196 k-points) and 24 s (240 k-points) on 16 vCPUs (AMD EPYC).", "PBEsol+U search for the lowest filling of the orbitals, 2 runs (14 atoms, spin-polarised, light settings): 8 s (12 k-points) and 36 s (16 k-points) on 4 vCPUs (AMD EPYC).", "PBEsol+U relaxation (14 atoms, 120 k-points, spin-polarised, 10 steps): 35 s on 16 vCPUs (AMD EPYC).", "PBEsol+U single point with band energies, 2 runs (14 atoms, 196 k-points, spin-polarised): 20 s (bands at 69 k-points) and 26 s (bands at 334 k-points) on 16 vCPUs (AMD EPYC).", "PBEsol+U DFPT Γ-point phonons, permittivity and Born charges with their ground state (14 atoms, 196 k-points, further k-points of its own for the field's response, spin-polarised): 4.3 min on 16 vCPUs (AMD EPYC).", "Together these used 24 vCPU-hours."]}}